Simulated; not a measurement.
{"formula": "CuGeO3", "space_group": "Pbam", "property": "orbital make-up of the electronic states", "method": {"name": "r²SCAN+U (U = 3 eV on Cu), with Löwdin's projections of the states", "program": "our DFT code", "known_error": "In our tests on eleven compounds of Cr to Ni, VASP's U, which acts on other orbitals than our DFT code's, gave the d states 1 to 9 points more of the valence edge, in one made the lowest empty state another band's, and moved the d states' centre up by up to 0.4 eV and the anion's p down by up to 0.6 in the five where those were compared, while another choice of orbitals often changes a share by 10 to 60% of itself."}, "notes": ["Our DFT code projects the states on free atoms' orbitals, made orthogonal by Löwdin's method, and our own script averages over energy, so counts and shares are approximate.", "A shell's centre is the mean energy of the middle 80% of its filled states, over all its element's atoms, and its marks are the means around their 10% and 90% points. Its count includes its share of the bonds, so a formally empty shell has one too.", "What a shell has below the lowest energy that is counted, as in the 2s bands of N, O and F, is left out, so its count can be short.", "Energies are from the valence-band top, and states are counted down to −12 eV, or −17 for Ge 4s. A shell may have gaps between its marks, so its centre is a mean and needn't be a level. Weight in a distant band can pull a mark far out, and the centre too.", "The U lowers the filled states of the shell that it acts on and raises the empty ones, so these figures depend on its size.", "The shares of the highest filled and the lowest empty state are means over any states that are degenerate with them. Those within 0.3 eV can differ, since a flatter band nearby can outweigh that state.", "The rest of the states lies in shells that aren't named, such as most elements' outer s, or in no orbital, as between the atoms. Most metals' empty p shells aren't projected on, so their neighbours' counts and shares take in part of that weight.", "The remaining notes are on the crystal's structure and ground state.", "A crystal with this formula and space group has been made, but this one began from another, predicted structure, and needn't have the same arrangement of atoms.", "In our tests on ten oxides and oxychlorides of divalent Cu, the gap in r²SCAN with a U missed measured ones by 0.4 eV on average, and was from 1.0 too narrow to 0.4 too wide.", "r²SCAN+U can choose the wrong magnetic order, or give one to a crystal that really has none."], "caution": "The crystal's structure or ground state is in some doubt; see the notes after the results.", "structure": {"cell": {"a": 8.219, "b": 10.076, "c": 5.8}, "sites": [["Cu", "4e", 0, 0, 0.2487], ["Cu", "4f", 0, 0.5, 0.2493], ["Ge", "4g", 0.1525, 0.2637, 0], ["Ge", "4h", 0.2376, 0.7071, 0.5], ["O", "4g", 0.0152, 0.6279, 0], ["O", "4g", 0.1075, 0.0949, 0], ["O", "4h", 0.0553, 0.6184, 0.5], ["O", "4h", 0.0937, 0.1012, 0.5], ["O", "8i", 0.2388, 0.8097, 0.252]], "relaxed_in": "r²SCAN+U (U = 3 eV on Cu)", "starting_structure": "a calculated one from the Open Quantum Materials Database"}, "values": {"filled_shells": {"Cu 3d": {"electrons_per_atom": 9.2, "centre_eV": -3.23, "lower_mark_eV": -5.5, "upper_mark_eV": -1.3}, "Ge 4s": {"electrons_per_atom": 0.5, "centre_eV": -7.93, "lower_mark_eV": -9.0, "upper_mark_eV": -5.0}, "Ge 4p": {"electrons_per_atom": 1.0, "centre_eV": -4.81, "lower_mark_eV": -6.6, "upper_mark_eV": -2.3}, "O 2p": {"electrons_per_atom": 5.1, "centre_eV": -3.16, "lower_mark_eV": -6.5, "upper_mark_eV": -0.9}}, "shares_within_0.3_eV_of_the_valence_band_top_percent": {"O 2p": 71, "Cu 3d": 24, "Ge 4p": 1, "the rest": 4}, "shares_within_0.3_eV_of_the_conduction_band_bottom_percent": {"Cu 3d": 67, "O 2p": 24, "Ge 4p": 2, "Ge 4s": 1, "the rest": 6}, "shares_of_the_highest_filled_state_percent": {"O 2p": 75, "Cu 3d": 22, "Ge 4p": 1, "the rest": 3}, "shares_of_the_lowest_empty_state_percent": {"Cu 3d": 70, "O 2p": 18, "Ge 4p": 3, "Ge 4s": 1, "the rest": 8}}, "ground_state": {"method": "r²SCAN+U", "program": "our DFT code", "energy_above_hull_meV_per_atom": 14, "magnetic_order": "antiferromagnetic"}, "notes_on_the_results": {"notes": ["The remaining notes are on the crystal's structure and ground state.", "In rougher runs, whose k-points may differ, another magnetic order lies only 2.7 meV per Cu above the one that is given, and has a gap in r²SCAN+U that is about 0.4 eV narrower.", "The electrons with a U may settle in several states, and this is the lowest that a search found in this cell."]}, "run_times": {"this_property": ["Our DFT code, r²SCAN+U single point with density of states (80 atoms, 3×3×3 k-mesh, 210-point k-mesh for the density of states, spin-polarised): 10 min on 16 vCPUs (Intel Xeon)."]}}